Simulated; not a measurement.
{"series": "Loss of NEt2 from M(NEt2) as a radical, in the gas", "what_changes": "the central atom, M", "about": "These values are gathered from the members' own records, and the series may have further members that aren't given here. A pair of members is compared in the methods that have both. The methods disagree on it if two put it in opposite orders, each by more than any stated margin, and it's otherwise too close to tell if one is within that margin. Signs are counted likewise. A percentage is null where the mean size is within the margin. Agreement between methods doesn't show that they're right.", "quantities": [{"quantity": "the reaction's enthalpy at 298 K, in kJ/mol", "methods_and_checks": [{"for": ["Li(NEt2)", "Ga(NEt2)", "In(NEt2)"], "about": "Single points, in Gaussian bases, on PBE0-D3(BJ) structures, with shared vibrational and spin–orbit terms. CCSD(T) is in a triple-zeta basis, with MP2's correction to quadruple zeta. A member may never have been made. The check that follows covers only the members that are marked as within it. On 36 measured main-group bond enthalpies (nearly all to H, halogens or alkyls, and none of them to Ga or In), ωB97M-V is off by a mean of 10 kJ/mol (3.1%), and passes the marks that were set beforehand."}, {"for": ["Cu(NEt2)", "Ag(NEt2)"], "about": "Single points, in Gaussian bases, on PBE0-D3(BJ) structures, with shared vibrational and spin–orbit terms. CCSD(T) is in a triple-zeta basis, with MP2's correction to quadruple zeta. A member may never have been made. The check that follows covers only the members that are marked as within it. On 30 measured transition metals' bond enthalpies (nearly all to F, Cl or methyl, and none of them to Zr or Hf), ωB97M-V is off by a mean of 18 kJ/mol (4.8%), and passes the marks that were set beforehand."}], "members": [{"member": "Li(NEt2)", "ωB97M-V": 251.8, "PBE0-D3(BJ)": 229.2, "r²SCAN-D4": 225.2, "ωB97M(2)": 247.3, "CCSD(T)": 254.6}, {"member": "Cu(NEt2)", "note": "ωB97M-V's reaction energy is 26 kJ/mol below CCSD(T)'s 224 (both electronic), so the main value is unsure. The DFT code warned of Cu in CCSD(T) (reference not lowest), so that method's value is less sure.", "ωB97M-V": 193.5, "PBE0-D3(BJ)": 177.8, "r²SCAN-D4": 199.4, "ωB97M(2)": 209.1, "CCSD(T)": 219.7}, {"member": "Ag(NEt2)", "ωB97M-V": 129.3, "PBE0-D3(BJ)": 113.9, "r²SCAN-D4": 124.1, "ωB97M(2)": 132.8, "CCSD(T)": 139.5}, {"member": "Ga(NEt2)", "ωB97M-V": 296.3, "PBE0-D3(BJ)": 290.8, "r²SCAN-D4": 288.7, "ωB97M(2)": 307.7, "CCSD(T)": 306.6}, {"member": "In(NEt2)", "note": "In has a degenerate ground state, whose spin–orbit lowering (about 19 kJ/mol to first order) is treated only roughly, and may be missed in part or wholly. Every method shares that error.", "ωB97M-V": 238.8, "PBE0-D3(BJ)": 233.0, "r²SCAN-D4": 231.1, "ωB97M(2)": 249.2, "CCSD(T)": 247.9}], "agreement": {"margin": 4.0, "all methods": {"on_each_member's_sign": {"agree": 5, "disagree": 0}, "on_each_pair's_order": {"agree": 9, "disagree": 1}}, "PBE0-D3(BJ) against ωB97M-V": {"on_each_member's_sign": {"agree": 5, "disagree": 0}, "on_each_pair's_order": {"agree": 9, "disagree": 0, "too_close_to_tell": 1}, "mean_difference": -13.0, "mean_absolute_difference_as_percent_of_the_mean_size": 5.9, "mean_absolute_difference_in_changes_between_members_as_percent_of_their_mean_size": 11.2}, "r²SCAN-D4 against ωB97M-V": {"on_each_member's_sign": {"agree": 5, "disagree": 0}, "on_each_pair's_order": {"agree": 9, "disagree": 1}, "mean_difference": -8.24, "mean_absolute_difference_as_percent_of_the_mean_size": 4.8, "mean_absolute_difference_in_changes_between_members_as_percent_of_their_mean_size": 17.2}, "ωB97M(2) against ωB97M-V": {"on_each_member's_sign": {"agree": 5, "disagree": 0}, "on_each_pair's_order": {"agree": 9, "disagree": 0, "too_close_to_tell": 1}, "mean_difference": 7.28, "mean_absolute_difference_as_percent_of_the_mean_size": 4.1, "mean_absolute_difference_in_changes_between_members_as_percent_of_their_mean_size": 12.3}, "CCSD(T) against ωB97M-V": {"on_each_member's_sign": {"agree": 5, "disagree": 0}, "on_each_pair's_order": {"agree": 10, "disagree": 0}, "mean_difference": 11.7, "mean_absolute_difference_as_percent_of_the_mean_size": 5.3, "mean_absolute_difference_in_changes_between_members_as_percent_of_their_mean_size": 12.2}}}, {"quantity": "the length of the bond that breaks, in Å", "methods_and_checks": ["Relaxed in PBE0-D3(BJ), in the DFT code. On 33 measured gas-phase bond lengths, PBE0-D3(BJ) is off by a mean of 0.009 Å (0.5%), and passes the marks that were set beforehand."], "members": [{"member": "Li(NEt2)", "PBE0-D3(BJ)": 1.752}, {"member": "Cu(NEt2)", "PBE0-D3(BJ)": 1.82}, {"member": "Ag(NEt2)", "PBE0-D3(BJ)": 2.076}, {"member": "Ga(NEt2)", "PBE0-D3(BJ)": 1.894}, {"member": "In(NEt2)", "PBE0-D3(BJ)": 2.115}]}]}